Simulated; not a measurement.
{"formula": "U2Pt2In", "space_group": "P4/mbm", "property": "surface energy and work function", "of": {"face": "(2 0 1)", "termination": "Pt, with U at 0.29 Å beneath it as cut"}, "method": {"name": "r²SCAN on a slab", "program": "dft", "known_error": "In our r²SCAN tests on four faces of Fe and Ni, work functions were 0.25 to 1.0 eV too low, and Fe's mean surface energy matched measurement; other magnets' are untested."}, "notes": ["The slab was started in the crystal's magnetic order, and no other was tried at the face.", "Its f electrons can settle in other orbitals than the crystal's, which isn't checked directly. In our tests that moved a metal's surface energy by about 0.1 J/m², and made an oxide's far too high.", "The surface stress is rough: in our test on one face of a metal, it went from 0.8 to 1.9 N/m with the mesh and the thickness.", "The moments are sizes, for each element's outermost atoms, however deep those lie. Each is within a sphere whose radius is about 0.4 of its atom's shortest bond, so a change in that bond at the face changes the value by that alone.", "The cut breaks 14.3 U–Pt (2.86 to 3.03 Å), 9.5 U–In (3.42 to 3.45 Å), 7.2 U–U (3.73 to 3.79 Å), 4.8 Pt–In (3.04 Å) and 2.4 In–In (3.73 Å) bonds per nm², for the two new faces together.", "The slab is bare and stoichiometric. A learned potential (PET-OMat) chose its cut and starting positions, from which r²SCAN relaxed it. A reconstruction may have been missed, and no other thickness was tried.", "The values leave out spin–orbit coupling.", "The remaining notes are on the crystal's structure and ground state.", "A partly filled 5f shell has several states in r²SCAN, and a calculation can end in one that is up to 0.1 eV per atom above the lowest, with another gap and another ranking of the magnetic orders. In our tests, r²SCAN's volumes for metals with moments on uranium ran from 4% too small to 7% too large.", "DFT can miss strong correlation in the 5f bands of uranium, so the real states at the Fermi level may be quite different.", "r²SCAN can give a metal moments that are too large, or that the real one lacks, and can choose the wrong order."], "caution": "Some of these results are doubtful; see the notes after them.", "structure": {"cell": {"a": 7.784, "c": 3.733}, "sites": [["U", "4g", 0.1721, 0.6721, 0], ["Pt", "4h", 0.3689, 0.8689, 0.5], ["In", "2b", 0, 0, 0.5]], "relaxed_in": "r²SCAN", "starting_structure": "a calculated one from the Materials Project", "slab": {"atoms": 40, "thickness_A": 10.8, "surface_cell": {"a": 7.77, "b": 10.8, "gamma": 90.0}}}, "values": {"surface_energy_J_per_m2": 1.19, "work_function_eV": 3.36, "tensile_surface_stress_averaged_over_directions_N_per_m": 0.8, "outer_atoms_move_out_from_slab_middle_A": {"Pt": -0.31}, "moment_within_spheres_of_topmost_atoms_μB": {"U": 2.45}, "their_moment_within_spheres_in_the_crystal_μB": {"U": 2.17}}, "ground_state": {"method": "r²SCAN", "program": "dft", "energy_above_hull_meV_per_atom": 0, "magnetic_order": "antiferromagnetic"}, "notes_on_the_results": {"notes": ["Those differ slightly, which adds to the error of any difference between the runs, and can by itself fail a check.", "The remaining notes are on the crystal's structure and ground state.", "The ground state's moments on uranium are the spins alone, without the orbital moments that spin–orbit coupling brings. The real moments on uranium, and their order, may be quite different, and in many such metals they vanish.", "In its magnetic order, a distortion shifts atoms by up to 0.01 Å, which is averaged out in the structure that is given."]}, "run_times": {"this_property": ["The learned potential PET-OMat, first guess at the structure, which DFT may not use (20 atoms): 7 s on 4 vCPUs (AMD EPYC).", "The learned potential PET-OMat, screening and relaxations of candidate slabs, 3 runs (at most 96 atoms): from 84 s (1 face) to 3.2 min (8 faces) on 16 vCPUs (AMD EPYC), summing to 6.3 min.", "r²SCAN relaxation in a fixed cell, 2 runs (40 atoms, 20 k-points, spin-polarised, cell with vacuum, 6 steps): 10 to 11 min each on 16 vCPUs (AMD EPYC).", "r²SCAN single point, 4 runs (spin-polarised): from 4.7 min (20 atoms, 546 k-points) to 12 min (40 atoms, 40 k-points, cell with vacuum) on 16 vCPUs (AMD EPYC), summing to 31 min.", "r²SCAN relaxation in a fixed cell, with its SCF unconverged, 4 runs (40 atoms, spin-polarised, cell with vacuum): from 16 min (25 k-points) to 71 min (20 k-points) on 16 vCPUs, summing to 2.9 h.", "r²SCAN relaxation in a fixed cell, with its SCF unconverged, 2 runs (80 atoms, 15 k-points, spin-polarised, cell with vacuum): 18 to 34 min each on 32 vCPUs (AMD EPYC).", "r²SCAN relaxation in a fixed cell, unfinished (40 atoms, 25 k-points, spin-polarised, cell with vacuum): 5.0 h on 32 vCPUs (AMD EPYC).", "r²SCAN relaxation in a fixed cell, out of memory, 2 runs (spin-polarised, cell with vacuum): 3 s (40 atoms, 20 k-points) and 5 s (80 atoms, 15 k-points) on 32 vCPUs (AMD EPYC).", "r²SCAN relaxation in a fixed cell (40 atoms, 20 k-points, spin-polarised, cell with vacuum, 5 steps): 3.8 h on 32 vCPUs (Intel Xeon).", "r²SCAN single point, with its SCF unconverged (40 atoms, 40 k-points, spin-polarised, cell with vacuum): 71 min on 16 vCPUs (AMD EPYC).", "r²SCAN single point (40 atoms, 40 k-points, spin-polarised, cell with vacuum): 2.9 h on 32 vCPUs (Intel Xeon).", "Together these used 483 vCPU-hours.", "These runs were for 6 cuts of its faces together."]}}